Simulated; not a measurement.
{"formula": "ScNiP", "space_group": "Pnma", "property": "Seebeck coefficient against doping and temperature", "of": {"carriers": "holes"}, "method": {"name": "Boltzmann equation at a constant relaxation time, on HSE06's bands with spin–orbit coupling, as our own script fitted them to its levels and r²SCAN's", "program": "The DFT code and BoltzTraP2 26.3.1", "known_error": "In our tests on five undoped semimetals at 300 K, it had the wrong sign in two, and missed the measured coefficients by 8 to 79 μV/K, while it gave another, Fe₂VAl, a false gap of about 1 eV. In later tests with the DFT code on ScAs and WSi₂, whose bands overlap by over 1 eV, it had the right signs, and missed their small coefficients by up to 7 μV/K. Our only test on a doped crystal whose bands overlap by over 0.1 eV in r²SCAN was Cu₃SbSe₄, which is really a semiconductor, and there it missed measured coefficients by up to 370 μV/K."}, "notes": ["BoltzTraP2 interpolated the bands from 574 k-points that symmetry leaves distinct, and misses further points near the edges by about 2 meV.", "Each mass is that of one parabolic band with as many holes and the same conductivity or Seebeck coefficient. Those are of the holes alone, and count the undoped crystal's own among them.", "The values without an axis are for grains of all orientations side by side.", "While one sign of carrier conducts, the coefficient depends on how the relaxation time changes with energy, and not on its length. The second set of values has scattering in proportion to the density of states, which in doped crystals missed measurements by more, nearly always falling short, and sometimes had the wrong sign. Among undoped semimetals it had the measured sign in CoSi, NbP, NbAs, TaAs and ScAs, but on r²SCAN's bands not in Fe₂VAl.", "Doping only moves the Fermi level in the static crystal's bands, which is crude at 10²¹ per cm³. Phonon drag and polarons are left out, and whether the crystal can be so doped or so heated isn't calculated."], "caution": "Some of these results are doubtful; see the notes after them.", "structure": {"cell": {"a": 6.327, "b": 3.73, "c": 7.034}, "sites": [["Sc", "4c", 0.0198, 0.25, 0.1858], ["Ni", "4c", 0.1401, 0.25, 0.5608], ["P", "4c", 0.2668, 0.25, 0.8826]], "relaxed_in": "r²SCAN", "starting_structure": "a calculated one from the Materials Project"}, "values": {"net_doping_per_cm3": [1e+18, 1e+19, 1e+20, 1e+21], "seebeck_coefficient_microvolt_per_K": {"300 K": [-25, -6, 66, 13], "600 K": [-16, -8, 52, 34], "900 K": [-20, -16, 20, 59]}, "seebeck_coefficient_with_scattering_by_density_of_states_microvolt_per_K": {"300 K": [23, 22, 0, -21], "600 K": [20, 20, 16, -23], "900 K": [24, 24, 22, -17]}, "seebeck_coefficient_by_axis_microvolt_per_K": {"a": {"300 K": [13, 22, 29, 16], "600 K": [-23, -18, 21, 62], "900 K": [-53, -49, -14, 104]}, "b": {"300 K": [-11, 6, 69, 11], "600 K": [6, 14, 66, 27], "900 K": [8, 12, 42, 48]}, "c": {"300 K": [-89, -67, 82, 20], "600 K": [-65, -56, 33, 44], "900 K": [-68, -64, -18, 65]}}, "conductivity_over_relaxation_time_1e18_per_ohm_m_s": {"300 K": [7.2, 7.1, 13, 43], "600 K": [12, 12, 14, 42], "900 K": [18, 18, 18, 40]}, "conductivity_over_relaxation_time_by_axis_1e18_per_ohm_m_s": {"a": {"300 K": [3.6, 3.7, 5.7, 12], "600 K": [5.2, 5.2, 5.6, 13], "900 K": [7.0, 7.0, 6.9, 14]}, "b": {"300 K": [13, 13, 25, 87], "600 K": [22, 22, 27, 83], "900 K": [32, 32, 35, 78]}, "c": {"300 K": [4.8, 4.4, 7.5, 30], "600 K": [9.2, 9.0, 9.3, 29], "900 K": [14, 14, 14, 28]}}, "undoped_seebeck_coefficient_microvolt_per_K": {"300 K": -27, "600 K": -17, "900 K": -20}, "undoped_seebeck_coefficient_with_scattering_by_density_of_states_microvolt_per_K": {"300 K": 23, "600 K": 20, "900 K": 24}, "undoped_seebeck_coefficient_by_axis_microvolt_per_K": {"a": {"300 K": 12, "600 K": -24, "900 K": -53}, "b": {"300 K": -13, "600 K": 5, "900 K": 8}, "c": {"300 K": -91, "600 K": -66, "900 K": -68}}, "undoped_conductivity_over_relaxation_time_1e18_per_ohm_m_s": {"300 K": 7.2, "600 K": 12, "900 K": 18}, "undoped_conductivity_over_relaxation_time_by_axis_1e18_per_ohm_m_s": {"a": {"300 K": 3.6, "600 K": 5.2, "900 K": 7.0}, "b": {"300 K": 13, "600 K": 22, "900 K": 32}, "c": {"300 K": 4.9, "600 K": 9.2, "900 K": 14}}, "undoped_carriers_of_each_sign_per_cm3": {"300 K": 2.1e+19, "600 K": 5.8e+19, "900 K": 1.2e+20}, "fermi_level_below_the_valence_band_top_eV": {"300 K": [0.1, 0.1, 0.18, 0.49], "600 K": [0.11, 0.12, 0.17, 0.47], "900 K": [0.13, 0.13, 0.17, 0.44]}, "conductivity_mass_in_electron_masses": {"300 K": [0.15, 0.16, 0.23, 0.66], "600 K": [0.24, 0.24, 0.28, 0.68], "900 K": [0.34, 0.34, 0.37, 0.71]}, "seebeck_mass_in_electron_masses": {"300 K": [0.32, 0.34, 0.54, 0.45], "600 K": [0.47, 0.48, 0.52, 0.58], "900 K": [0.54, 0.54, 0.55, 0.7]}, "highest_power_factor_over_relaxation_time_1e10_W_per_m_K2_s": {"300 K": 5.5, "600 K": 8.4, "900 K": 14}, "doping_at_that_power_factor_per_cm3": {"300 K": 1e+20, "600 K": 3e+20, "900 K": 1e+21}, "seebeck_coefficient_at_that_power_factor_microvolt_per_K": {"300 K": 65, "600 K": 63, "900 K": 59}, "overlap_of_these_bands_eV": 0.11}, "ground_state": {"method": "r²SCAN", "program": "dft", "energy_above_hull_meV_per_atom": 0, "magnetic_order": "none"}, "notes_on_the_results": {"notes": ["The bands are r²SCAN's, corrected by a fit to HSE06's own levels at 54 k-points. Near the edges the fit misses a point that is left out of it by about 19 meV, on average.", "The bands have an overlap of 0.11 eV, against an overlap of 0.17 eV in r²SCAN with spin–orbit coupling. A narrow gap or an overlap can change much with the method, and these results with it.", "Within 0.3 eV of their top, the valence bands have maxima at a point near k = (0.32, 0, 0) (2 valleys) and at a point near k = (0, 0, 0.22) (2 valleys, 0.12 eV lower). Here k is in the reciprocal axes of the conventional cell. Near the conduction band's bottom the fit misses one of HSE06's own levels by 37 meV. Valleys with a barrier of under 15 meV between them count as one.", "If the real crystal has a gap, even HSE06 may leave it too narrow or closed, since the structure was relaxed without one, which can move the bonds that set it.", "The undoped crystal's own electrons and holes change the coefficient by 10 μV/K or more up to 10¹⁹ per cm³ at 300 K, up to 10²⁰ at 600 K and up to 10²⁰ at 900 K, and the second set's often at heavier doping and lower temperature too. Those values, of which some even have their sign reversed, hang on the overlap, and on giving electrons and holes the same relaxation time.", "The undoped values hang on the overlap, and the coefficient above all on the assumption that electrons and holes have the same relaxation time. At 300, 600 and 900 K the two sets disagree even in its sign, so the bands alone don't settle it.", "The highest power factor is sought among the dopings of 10¹⁷ to 10²¹ per cm³ that give the coefficient the carriers' own sign, and leave the Fermi level within 0.5 eV of the overlap. At 900 K it is still rising at one of those limits. At 300, 600 and 900 K its coefficient is under 100 μV/K in size, so the carriers' own conduction of heat would leave a poor thermoelectric.", "The remaining notes are on the crystal's structure and ground state.", "The ground state's bands, in r²SCAN, touch or overlap only slightly, and that functional can close a real gap."]}, "run_times": {"this_property": ["r²SCAN+SOC single point with band energies, 13 runs (12 atoms, 320 k-points): from 25 s (bands at 27 k-points) to 2.0 min (bands at 85 k-points) on 16 vCPUs (AMD EPYC), summing to 8.8 min.", "Gaussian-process model of a hybrid's correction to the bands, 4 runs: 2 s each on 4 vCPUs (Intel Xeon), summing to 8 s.", "HSE06+SOC single point with band energies, 4 runs (12 atoms, 45 k-points, light settings): from 9.4 min (bands at 9 k-points) to 13 min (bands at 12 k-points) on 16 vCPUs, summing to 48 min.", "BoltzTraP2, band interpolation and Boltzmann transport (12 atoms, 10 bands, 574 irreducible k-points): 19 s on 4 vCPUs (Intel Xeon).", "BoltzTraP2, band interpolation and search for valleys (12 atoms, 10 bands, 574 irreducible k-points): 15 s on 4 vCPUs (Intel Xeon).", "Together these used 15 vCPU-hours."]}}